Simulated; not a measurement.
{"material": "amorphous In₇₁Ge₂₉ oxide", "nominal_atomic_percent": {"Ge": 10.96, "In": 26.84, "O": 62.19}, "how_its_cells_were_made": "The learned potential PET-MAD-S 1.6 cooled 6 melts of about 100 atoms (starting temperature 3400 to 3800 K) at 76 to 83 K/ps, with its pressure corrected to DFT's, to 45% of their starting temperature, and then to 300 K in a few ps. VASP, in r²SCAN+rVV10 without spin, then relaxed each glass's atoms and volume at 0 K. Springs kept the hot anions from pairing. So fast a quench leaves more disorder than a real glass has, and the composition may really crystallise or unmix.", "cell": "Number 5 of 6. One cell's values scatter about the glass's.", "atoms_in_the_cell": {"Ge": 11, "In": 26, "O": 61}, "structure": {"method": "A learned potential's quench, last relaxed in r²SCAN+rVV10 by our DFT code.", "cubic_cell_side_angstrom": 10.812, "positions_angstrom": {"Ge": [[5.21, 2.38, 4.9], [6.69, 4.98, 5.9], [0.2, 3.76, 9.58], [4.67, 3.31, 10.75], [4.03, 0.9, 7.37], [1.85, 6.1, 10.61], [9.34, 0.41, 9.02], [5.51, 8.16, 0.75], [10.49, 7.58, 1.74], [1.23, 4.06, 5.14], [8.11, 9.17, 2.22]], "In": [[8.25, 5.85, 0.5], [6.0, 5.31, 2.87], [10.02, 7.87, 9.21], [10.45, 9.8, 4.17], [8.19, 1.46, 3.68], [8.68, 5.03, 8.3], [2.39, 9.89, 1.56], [2.25, 1.07, 9.96], [6.41, 7.65, 8.14], [7.8, 2.68, 0.74], [5.23, 0.52, 1.3], [0.49, 6.86, 6.27], [3.07, 3.93, 2.35], [2.89, 7.12, 3.0], [3.48, 4.09, 7.69], [3.87, 6.75, 5.75], [9.95, 2.12, 6.44], [6.5, 2.6, 8.48], [7.38, 0.01, 6.63], [5.19, 9.81, 4.44], [3.37, 8.59, 9.0], [8.08, 7.78, 5.19], [1.02, 9.99, 7.21], [9.71, 4.31, 3.22], [10.57, 0.97, 1.2], [2.35, 1.0, 4.31]], "O": [[5.69, 0.64, 7.96], [8.29, 1.38, 7.92], [4.71, 2.58, 6.59], [3.89, 8.21, 1.43], [3.23, 2.54, 0.61], [5.82, 1.97, 10.56], [4.57, 7.92, 4.18], [4.88, 4.05, 9.18], [7.16, 9.17, 3.76], [6.5, 6.87, 1.41], [0.61, 2.34, 10.48], [7.52, 6.35, 6.89], [1.28, 3.75, 3.4], [7.59, 3.84, 9.81], [8.92, 0.96, 10.6], [2.02, 7.29, 4.97], [9.1, 8.37, 0.83], [1.22, 8.24, 8.16], [10.26, 6.29, 7.91], [3.8, 2.48, 3.87], [7.46, 3.78, 6.97], [0.03, 0.76, 8.12], [6.75, 8.94, 6.42], [2.27, 4.94, 6.28], [2.13, 5.65, 1.46], [5.44, 8.42, 9.84], [1.14, 8.34, 2.44], [1.25, 10.35, 5.28], [1.17, 2.39, 5.71], [2.91, 10.46, 8.19], [6.22, 3.74, 4.52], [7.24, 5.98, 4.46], [3.03, 2.11, 8.31], [9.07, 3.01, 4.74], [4.94, 4.36, 1.28], [0.96, 10.46, 0.05], [3.99, 5.42, 3.59], [0.5, 7.29, 0.01], [6.32, 0.95, 4.9], [7.75, 4.47, 1.98], [6.56, 9.57, 1.23], [8.02, 6.83, 9.48], [9.4, 8.16, 3.23], [3.72, 10.59, 0.04], [9.92, 4.86, 10.32], [9.12, 10.64, 2.51], [10.27, 3.51, 7.99], [1.73, 4.69, 9.47], [5.05, 5.25, 6.54], [9.11, 0.37, 5.38], [10.64, 5.14, 5.1], [1.08, 0.38, 2.77], [3.23, 6.78, 9.89], [9.49, 2.5, 2.07], [9.97, 8.45, 5.83], [9.95, 5.93, 1.95], [6.71, 1.63, 2.23], [3.87, 0.26, 5.72], [3.94, 10.69, 2.92], [4.44, 7.83, 7.41], [8.95, 9.57, 8.63]]}}, "density": {"method": "The volume that VASP's r²SCAN+rVV10 gave after the learned potential's quench.", "known_error": "It was 4% from the measured density (root mean square) in 45 oxide glasses and dense films.", "g_per_cm3": 6.25}, "thermal_conductivity": {"method": "Calculated by the harmonic theory of Allen and Feldman, in r²SCAN+rVV10 without spin, by our plane-wave PAW DFT code. That relaxed the cell's atoms again at its volume, to 0.003 eV/Å, and found its force constants by perturbation theory, at 500 eV and Γ. They were interpolated to 4×4×4 wavevectors, with the long-ranged forces of the Born charges. A mode's diffusivity sums its couplings to the others by the heat flux, and we gave that sum's delta function a Gaussian's standard deviation of 1.1 meV, which is four spacings of the lower half of the modes. The modes have Bose–Einstein statistics, and the structure is frozen at every temperature. Anharmonicity, the long free paths of sound waves, any electrons' heat and a film's interfaces are left out.", "known_error": "It usually reads low, and it failed its check on films. For about 55 bulk oxide glasses at room temperature, it gave a median 0.8 of the measured value, and 0.65 to 1.1 for eight in ten. About a quarter of those were measured as diffusivities, which we multiplied by our own heat capacities. For 19 oxide and nitride films the median was 0.8 too, but that range was 0.5 to 1.6, and it predicted the changes between one laboratory's films no better than assuming none. In–Zn and In–Ga–Zn oxides read 0.45 to 0.75, and no oxide of Hf or Zr could be checked. Other temperatures are nearly unchecked, and the cold values can be much lower still, as Si₃N₄'s was at 100 K.", "at_300_k_w_per_m_k": 0.743, "along_x_y_and_z_at_300_k_w_per_m_k": [0.713, 0.708, 0.809], "by_temperature_w_per_m_k": {"100 K": 0.433, "150 K": 0.561, "200 K": 0.646, "250 K": 0.703, "300 K": 0.743, "400 K": 0.791, "500 K": 0.818, "600 K": 0.833}}, "dielectric_response": {"method": "Perturbation theory in r²SCAN+rVV10 by our DFT code, on a shifted 2×2×2 mesh, with the ions' part from the harmonic modes at Γ. One soft mode can dominate that part in a cell.", "known_error": "These weren't themselves checked against measurements. In 356 oxide cells both constants were a median 2% above those of a method in VASP, whose static constant erred by about 25% against measured oxides. That one was 1.6 to 1.8 times too high for five of nine films with much La or Zr, and only 0.4 to 0.6 of the four highest measured constants, those of Nb₂O₅, SrTa₂O₆, LaLuO₃ and a bismuth borate.", "electronic_dielectric_constant": 4.08, "static_dielectric_constant": 15.6, "mean_born_charges_e": {"Ge": 3.45, "In": 3.31, "O": -2.03}}, "run_times": ["r²SCAN+rVV10 relaxation, perturbation theory with a field and Allen–Feldman sums in our DFT code (98 atoms): 587 s on 16 vCPUs (AMD EPYC)."]}